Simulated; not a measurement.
{"formula": "LaAu4Ge2", "space_group": "Cmmm", "property": "electric field gradients and quadrupole couplings", "method": {"name": "r²SCAN", "program": "dft", "known_error": "These runs use's own PAW data, which differ from the ground state's."}, "notes": ["The gradients are for atoms at rest. Vzz is the tensor's principal value of largest size. A coupling is the size of eQVzz/h, for the isotope's tabulated quadrupole moment Q (Stone, IAEA, INDC(NDS)-0833, 2021). A site's number counts its element's sites in the structure's order.", "Spin–orbit coupling is left out, which can move the gradients at and beside Au. In our tests it moved some heavy elements' by next to nothing, and Bi's in Bi₂Se₃ by over half."], "caution": "Some of these results are doubtful; see the notes after them.", "values": {"sites": {"La": {"Vzz_1e21_V_per_m2": -2.98, "asymmetry": 0.18, "isotope": "139La", "quadrupole_coupling_size_MHz": 14.8, "highest_NQR_line_MHz": 3.17}, "Au1": {"Vzz_1e21_V_per_m2": 7.17, "asymmetry": 0.1, "Vzz_axis": "along a", "isotope": "197Au", "quadrupole_coupling_size_MHz": 94.8, "highest_NQR_line_MHz": 47.5}, "Au2": {"Vzz_1e21_V_per_m2": -5.44, "asymmetry": 0.97, "Vzz_axis": "along a", "isotope": "197Au", "quadrupole_coupling_size_MHz": 72.0, "highest_NQR_line_MHz": 41.2}, "Ge": {"Vzz_1e21_V_per_m2": 6.15, "asymmetry": 0.06, "isotope": "73Ge", "quadrupole_coupling_size_MHz": 29.1, "highest_NQR_line_MHz": 4.86}}}, "structure": {"cell": {"a": 4.5, "b": 13.901, "c": 4.494}, "sites": [["La", "2a", 0, 0, 0], ["Au", "4i", 0, 0.3187, 0], ["Au", "4j", 0, 0.178, 0.5], ["Ge", "4j", 0, 0.4098, 0.5]], "relaxed_in": "r²SCAN", "starting_structure": "a calculated one from the Alexandria database"}, "ground_state": {"method": "r²SCAN", "program": "dft", "energy_above_hull_meV_per_atom": 13, "magnetic_order": "none"}, "notes_on_the_results": {"notes": ["By Löwdin's projections in the DFT code, Au1's d orbitals hold 9.68 electrons, and dxy + dx²−y² − (dxz + dyz)/2 − dz² is −0.07, with z along the axis of Vzz; Au2's d orbitals hold 9.66 electrons, and dxy + dx²−y² − (dxz + dyz)/2 − dz² is +0.05, with z along the axis of Vzz. These counts move charge from anions to cations, so they compare only between sites with like neighbours, and to about 0.03 electron. A positive imbalance makes Vzz more positive, but uneven p orbitals, which aren't counted, often outweigh it.", "The gradient at Au1 and Au2 is less sure than the known error says. Those of linear gold(I) were 11 to 38% too small, and those of square-planar gold(III) up to 1.9 mm/s off, most of all where the measured one is near zero.", "At La and Ge, a coarser mesh of k-points may change the gradient by up to a quarter, or by 0.04 × 10²¹ V/m² where it is small.", "Where the asymmetry is near 1, Vzz's sign and axis say little."]}, "run_times": {"this_property": ["r²SCAN single point with electric field gradients (7 atoms, 2,808 k-points): 3.4 min on 4 vCPUs (Intel Xeon).", "r²SCAN single point with electric field gradients on a coarser k-mesh as a check (7 atoms, 1,344 k-points): 54 s on 4 vCPUs (Intel Xeon).", "r²SCAN single point (7 atoms, 648 k-points): 32 s on 4 vCPUs (AMD EPYC).", "Together these used 19 vCPU-minutes."]}}